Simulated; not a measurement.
{"material": "HfO2 with Y on 3.12% of the cation sites and Nb on 3.12% of the cation sites, stress-free", "wanted": "its permittivity, stiffness and piezoelectric constants", "series": ["Fluorite oxides with 1 Y on cation sites and 1 Nb on cation sites, in a cell of 32 formula units, stress-free: the host changes", "HfO2 with 1 X on cation sites and 1 Nb on cation sites, in a cell of 32 formula units, stress-free: the element X changes", "HfO2 with 1 Y on cation sites and 1 X on cation sites, in a cell of 32 formula units, stress-free: the element X changes", "HfO2 with n Y on cation sites and n Nb on cation sites, in a cell of 32 formula units, stress-free: the number n changes"], "method": "Plane-wave PAW DFT in our DFT code, at 0 K, in a neutral periodic cell of 32 formula units, Hf30YNbO64, with a smooth cutoff centred at 570 eV (510 in HSE06). Structures were searched with the learned potential PET-MAD, and relaxed on the forces of r²SCAN+rVV10. The cations are in one fixed quasi-random arrangement. The search for the tetragonal phase leans against forms in which Hf and Zr lose their eighth bond, so such a form can lie lower. The cell's edges are relaxed and its angles held, but for the monoclinic one. Values in r²SCAN, PBEsol, LDA and HSE06 are each relaxed again in that functional, on its own lattice. Gaps are between the last filled and the first empty level on four k-points that include Γ, after a search for lower electronic states. Optical permittivities and Born charges are by perturbation theory, on k-points that our DFT code refines. The ions' harmonic response, the stiffness and the Berry phases are by finite differences on the k-point (¼, ¼, ¼), and in HSE06 on those four points.", "definitions": "Permittivities are relative and at fixed strain, stiffnesses are at fixed field, and piezoelectric constants are the proper ones. All are those of one domain, with no part from moving walls, hopping defects or a change of phase. Axes 1, 2 and 3 are x, y and z, which lie along or near each cell's a, b and c. In the polar phase a is the long axis, and c points along the polarisation as counted from the fluorite structure. The tetragonal phase has a cell like the fluorite's, and its fourfold axis is that of its largest shift, which is usually a. d33f is along c, with the plane across it clamped. A mean is a third of the trace. The effective polar frequency is that at which one vibration with all the Born charges' strength would give the ions' part of the permittivity. The shifts are means along axis 3, for a field or a strain along it, and linearity is tested only there. Coordinations are Hoppe's effective ones.", "known_errors": ["Mean errors of r²SCAN+rVV10 against measurements at room temperature, with marks that were set beforehand: monoclinic and polar fluorites' static permittivity, 17% on 4 values (mark 25%); bulk yttria-stabilised zirconia's static permittivity, 21% on 4 values (mark 20%) and 44% on 1 change with doping, which misses; doped tetragonal and cubic films' static permittivity, 41% on 6 values (mark 25%), which misses; yttria-stabilised zirconia's optical permittivity, 9% on 1 value (mark 10%).", "For HfO2 and its alloys alone, the sizes were off by these amounts: static permittivity −31 to +145% (8 values).", "For ZrO2 and its alloys alone, the sizes were off by these amounts: static permittivity −11 to +27% (6 values); optical permittivity +9% (1 value).", "Laboratories differ by up to about half on these permittivities. Stiffnesses, piezoelectric constants, strained films and uncompensated vacancies weren't checked against measurements.", "Against denser k-meshes, in one or two doped cells, the semilocal permittivities, stiffnesses and e33 moved by 0.2% at most, and the shears' e by under 2%, but the one k-point splits tetragonal HfO2's two equal principal values by up to 6%.", "In 16 polar cells VASP, along our DFT code's patterns of shifts, differed on average by 2.9% in the ions' part of ε33, 3.7% in e33 and 0.6% in C33.", "In 3 doped hafnias, the standard deviation between two or three quasi-random arrangements was 0 to 2% in the monoclinic phase's mean static permittivity, 1 to 5% in the polar one's, 18 to 39% in the tetragonal one's and 7 to 43% in e33.", "In 5 doped zirconias, the standard deviation between two or three quasi-random arrangements was 0 to 1% in the monoclinic phase's mean static permittivity, 1 to 10% in the polar one's, 2 to 7% in the tetragonal one's and 3 to 32% in e33."], "doubts": ["Some of these results are doubtful; see the notes after them."], "phases": {"polar orthorhombic (Pca2₁)": {"mean_static_permittivity": {"r²SCAN+rVV10": 21.5, "r²SCAN": 22.3, "PBEsol": 22.9, "LDA": 21.6, "HSE06": 21.5}, "static_permittivity_11_22_33": {"r²SCAN+rVV10": [19.2, 23.4, 21.9], "r²SCAN": [19.7, 24.4, 22.8], "PBEsol": [20.5, 25.3, 22.9], "LDA": [19.5, 23.9, 21.4], "HSE06": [18.9, 23.3, 22.2]}, "mean_optical_permittivity": {"r²SCAN+rVV10": 4.77, "r²SCAN": 4.75, "PBEsol": 5.18, "LDA": 5.21, "HSE06": 4.45}, "e33_C_per_m2": {"r²SCAN+rVV10": -1.42, "r²SCAN": -1.31, "PBEsol": -1.35, "LDA": -1.49, "HSE06": -1.33}, "e31_C_per_m2": {"r²SCAN+rVV10": -1.68, "r²SCAN": -1.99, "PBEsol": -1.64, "LDA": -1.34, "HSE06": -2.05}, "e32_C_per_m2": {"r²SCAN+rVV10": -1.49, "r²SCAN": -1.51, "PBEsol": -1.44, "LDA": -1.38, "HSE06": -1.47}, "e15_C_per_m2": {"r²SCAN+rVV10": -0.24, "r²SCAN": -0.31, "PBEsol": -0.24, "LDA": -0.17, "HSE06": -0.33}, "e24_C_per_m2": {"r²SCAN+rVV10": 0.67, "r²SCAN": 0.66, "PBEsol": 0.71, "LDA": 0.73, "HSE06": 0.57}, "d33_pm_per_V": {"r²SCAN+rVV10": -2.1, "r²SCAN": -1.6, "PBEsol": -2.0, "LDA": -2.6, "HSE06": -1.6}, "d31_pm_per_V": {"r²SCAN+rVV10": -2.9, "r²SCAN": -4.2, "PBEsol": -3.0, "LDA": -1.6, "HSE06": -4.6}, "d32_pm_per_V": {"r²SCAN+rVV10": -1.9, "r²SCAN": -1.7, "PBEsol": -1.9, "LDA": -1.8, "HSE06": -1.5}, "d15_pm_per_V": {"r²SCAN+rVV10": -2.5, "r²SCAN": -3.4, "PBEsol": -2.6, "LDA": -1.7, "HSE06": -3.7}, "d24_pm_per_V": {"r²SCAN+rVV10": 6.9, "r²SCAN": 7.0, "PBEsol": 7.9, "LDA": 7.7, "HSE06": 5.9}, "d33f_pm_per_V": {"r²SCAN+rVV10": -3.57, "r²SCAN": -3.26, "PBEsol": -3.55, "LDA": -3.76, "HSE06": -3.27}, "C11_C22_C33_GPa": {"r²SCAN+rVV10": [399, 412, 399], "r²SCAN": [372, 410, 401], "PBEsol": [381, 393, 382], "LDA": [422, 413, 395], "HSE06": [363, 416, 407]}, "C23_C13_C12_GPa": {"r²SCAN+rVV10": [133, 116, 154], "r²SCAN": [131, 107, 142], "PBEsol": [130, 116, 150], "LDA": [139, 133, 170], "HSE06": [132, 102, 138]}, "C44_C55_C66_GPa": {"r²SCAN+rVV10": [97, 97, 139], "r²SCAN": [95, 90, 133], "PBEsol": [89, 90, 131], "LDA": [95, 100, 142], "HSE06": [97, 89, 132]}, "Hill_bulk_and_shear_moduli_GPa": {"r²SCAN+rVV10": [224, 119], "r²SCAN": [215, 115], "PBEsol": [216, 111], "LDA": [235, 118], "HSE06": [214, 116]}, "gap_eV": {"r²SCAN+rVV10": 3.53, "r²SCAN": 3.54, "PBEsol": 3.12, "LDA": 3.14, "HSE06": 4.76}, "lattice_constants_A": {"r²SCAN+rVV10": [5.237, 5.025, 5.05], "r²SCAN": [5.254, 5.036, 5.066], "PBEsol": [5.233, 5.023, 5.048], "LDA": [5.187, 4.983, 5.003], "HSE06": [5.251, 5.039, 5.067]}, "what_explains_them_in_r²SCAN+rVV10": {"volume_per_cation_site_A3": 33.22, "density_g_per_cm3": 10.248, "by_element": {"Y": {"coordination": 6.8, "bond_A": 2.256, "bader_charge_e": 2.25, "mean_born_charge_e": 4.02, "shift_against_O_pm_per_MV_per_cm": 0.78, "shift_against_O_pm_per_percent_of_strain": -1.6}, "Hf": {"coordination": 6.8, "bond_A": 2.131, "bader_charge_e": 2.73, "mean_born_charge_e": 5.21, "shift_against_O_pm_per_MV_per_cm": 0.69, "shift_against_O_pm_per_percent_of_strain": -1.03}, "Nb": {"coordination": 6.5, "bond_A": 2.045, "bader_charge_e": 2.88, "mean_born_charge_e": 6.15, "shift_against_O_pm_per_MV_per_cm": 0.69, "shift_against_O_pm_per_percent_of_strain": -0.95}, "O": {"coordination": 3.4, "bond_A": 2.129, "bader_charge_e": -1.36, "mean_born_charge_e": -2.6}}, "largest_shear_stress_that_the_held_shape_leaves_GPa": 0.2, "anions'_mean_polar_shift_A": 0.286, "effective_polar_frequency_per_cm": 308, "ions'_part_of_the_permittivity_33": {"linear": 17.3, "between fields of ±1 MV/cm": 17.3}, "with_the_ions_clamped": {"e33_C_per_m2": 0.62, "C33_GPa": 451}, "ions'_part_of_e33_C_per_m2": {"linear": -2.05, "between strains of ±0.5%": -2.05}}}, "tetragonal (P4₂/nmc)": {"mean_static_permittivity": {"r²SCAN+rVV10": 72.0, "r²SCAN": 173.1, "PBEsol": 77.7, "LDA": 53.3, "HSE06": 74.2}, "static_permittivity's_principal_values": {"r²SCAN+rVV10": [17.7, 93.6, 104.7], "r²SCAN": [17.7, 129.3, 372.4], "PBEsol": [19.0, 100.8, 113.5], "LDA": [19.2, 66.2, 74.5], "HSE06": [18.1, 91.4, 113.1]}, "mean_optical_permittivity": {"r²SCAN+rVV10": 4.79, "r²SCAN": 4.75, "PBEsol": 5.21, "LDA": 5.25, "HSE06": 4.47}, "Hill_bulk_and_shear_moduli_GPa": {"r²SCAN+rVV10": [199, 61]}, "gap_eV": {"r²SCAN+rVV10": 3.86, "r²SCAN": 3.89, "PBEsol": 3.43, "LDA": 3.37, "HSE06": 5.12}, "lattice_constants_A": {"r²SCAN+rVV10": [5.183, 5.057, 5.052], "r²SCAN": [5.212, 5.07, 5.065], "PBEsol": [5.174, 5.055, 5.05], "LDA": [5.106, 5.014, 5.008], "HSE06": [5.198, 5.068, 5.064]}, "share_of_Hf_and_Zr_with_eight_bonds_of_those_that_vacancies_allow": {"r²SCAN+rVV10": 1.0, "r²SCAN": 1.0, "PBEsol": 1.0, "LDA": 1.0, "HSE06": 1.0}, "what_explains_them_in_r²SCAN+rVV10": {"volume_per_cation_site_A3": 33.1, "density_g_per_cm3": 10.284, "by_element": {"Y": {"coordination": 7.7, "bond_A": 2.295, "bader_charge_e": 2.26, "mean_born_charge_e": 3.98, "shift_against_O_pm_per_MV_per_cm": 4.32}, "Hf": {"coordination": 6.6, "bond_A": 2.138, "bader_charge_e": 2.74, "mean_born_charge_e": 5.29, "shift_against_O_pm_per_MV_per_cm": 4.04}, "Nb": {"coordination": 4.3, "bond_A": 1.917, "bader_charge_e": 2.84, "mean_born_charge_e": 5.96, "shift_against_O_pm_per_MV_per_cm": 3.89}, "O": {"coordination": 3.2, "bond_A": 2.133, "bader_charge_e": -1.36, "mean_born_charge_e": -2.63}}, "anions'_mean_tetragonal_shift_along_a_b_c_A": [0.26, 0.05, 0.01], "effective_polar_frequency_per_cm": 154, "ions'_part_of_the_permittivity_33": {"linear": 96.3, "between fields of ±1 MV/cm": 98.5}}}, "monoclinic (P2₁/c)": {"mean_static_permittivity": {"r²SCAN+rVV10": 17.8, "r²SCAN": 18.1, "PBEsol": 18.7, "LDA": 17.9, "HSE06": 17.4}, "static_permittivity's_principal_values": {"r²SCAN+rVV10": [14.4, 18.6, 20.3], "r²SCAN": [14.8, 18.8, 20.7], "PBEsol": [15.2, 19.4, 21.5], "LDA": [14.5, 18.6, 20.6], "HSE06": [14.5, 18.0, 19.8]}, "mean_optical_permittivity": {"r²SCAN+rVV10": 4.63, "r²SCAN": 4.59, "PBEsol": 5.0, "LDA": 5.03, "HSE06": 4.3}, "Hill_bulk_and_shear_moduli_GPa": {"r²SCAN+rVV10": [185, 102]}, "gap_eV": {"r²SCAN+rVV10": 3.45, "r²SCAN": 3.4, "PBEsol": 3.01, "LDA": 3.06, "HSE06": 4.58}, "lattice_constants_A": {"r²SCAN+rVV10": [5.261, 5.095, 5.19], "r²SCAN": [5.298, 5.119, 5.187], "PBEsol": [5.275, 5.103, 5.18], "LDA": [5.215, 5.053, 5.147], "HSE06": [5.307, 5.132, 5.177]}, "what_explains_them_in_r²SCAN+rVV10": {"angles_deg": [90.0, 90.0, 99.2], "volume_per_cation_site_A3": 34.33, "density_g_per_cm3": 9.916, "by_element": {"Y": {"coordination": 6.8, "bond_A": 2.246, "bader_charge_e": 2.24, "mean_born_charge_e": 3.95, "shift_against_O_pm_per_MV_per_cm": 0.44}, "Hf": {"coordination": 6.7, "bond_A": 2.126, "bader_charge_e": 2.72, "mean_born_charge_e": 5.15, "shift_against_O_pm_per_MV_per_cm": 0.5}, "Nb": {"coordination": 6.5, "bond_A": 2.043, "bader_charge_e": 2.88, "mean_born_charge_e": 6.12, "shift_against_O_pm_per_MV_per_cm": 0.58}, "O": {"coordination": 3.4, "bond_A": 2.126, "bader_charge_e": -1.36, "mean_born_charge_e": -2.57}}, "largest_shear_stress_that_the_held_shape_leaves_GPa": 0.3, "effective_polar_frequency_per_cm": 343, "ions'_part_of_the_permittivity_33": {"linear": 13.8, "between fields of ±1 MV/cm": 13.8}}}}, "changes": {"from": "HfO2, stress-free", "the polar phase's mean static permittivity": {"r²SCAN+rVV10": 0.6, "r²SCAN": 0.7, "PBEsol": 0.6, "LDA": 0.5, "HSE06": 0.7, "methods_agree_on_the_sign": "yes"}, "the polar phase's e33, in C/m²": {"r²SCAN+rVV10": -0.02, "r²SCAN": -0.04, "PBEsol": -0.01, "LDA": -0.02, "HSE06": -0.03, "methods_agree_on_the_sign": "too close to tell"}, "the polar phase's d33 with its plane clamped, in pm/V": {"r²SCAN+rVV10": -0.15, "r²SCAN": -0.16, "PBEsol": -0.13, "LDA": -0.12, "HSE06": -0.16, "methods_agree_on_the_sign": "yes"}, "the tetragonal phase's mean static permittivity": {"r²SCAN+rVV10": -7.6, "r²SCAN": 51.0, "PBEsol": -7.7, "LDA": -2.9, "HSE06": -7.1, "methods_agree_on_the_sign": "no"}, "the monoclinic phase's mean static permittivity": {"r²SCAN+rVV10": 0.5, "r²SCAN": 0.5, "PBEsol": 0.5, "LDA": 0.4, "HSE06": 0.4, "methods_agree_on_the_sign": "yes"}}, "r²SCAN+rVV10_structure_of_the_polar_phase": {"cell_A": [[10.473, 0.0, 0.0], [0.0, 10.049, 0.0], [0.0, 0.0, 10.1]], "fractional_positions": {"Y": "0.9873 0.9932 0.9992", "Hf": "0.9830 0.9913 0.4998; 0.0167 0.7582 0.7488; 0.0151 0.7595 0.2496; 0.9844 0.4911 0.0003; 0.9839 0.4906 0.5001; 0.0175 0.2574 0.7477; 0.0171 0.2596 0.2505; 0.7662 0.9897 0.7489; 0.7659 0.9920 0.2510; 0.7359 0.7609 0.0039; 0.7337 0.7588 0.4995; 0.7661 0.4916 0.2490; 0.7314 0.2573 0.0019; 0.7339 0.2582 0.4992; 0.4840 0.9909 0.9994; 0.4834 0.9924 0.5000; 0.5138 0.7586 0.7480; 0.5161 0.7597 0.2496; 0.4833 0.4918 0.0008; 0.4834 0.4929 0.4993; 0.5164 0.2576 0.7513; 0.5151 0.2592 0.2508; 0.2657 0.9894 0.7507; 0.2662 0.9909 0.2496; 0.2342 0.7577 0.9991; 0.2325 0.7585 0.4986; 0.2670 0.4895 0.7498; 0.2660 0.4922 0.2511; 0.2329 0.2601 0.0025; 0.2347 0.2581 0.4993", "Nb": "0.7668 0.4907 0.7520", "O": "0.8639 0.8469 0.8698; 0.8826 0.8539 0.6235; 0.8671 0.8558 0.3767; 0.8748 0.8476 0.1300; 0.9311 0.5828 0.8115; 0.8128 0.5866 0.5758; 0.9324 0.5902 0.3215; 0.8153 0.5873 0.0663; 0.8608 0.3586 0.8717; 0.8825 0.3560 0.6261; 0.8658 0.3562 0.3754; 0.8830 0.3562 0.1242; 0.9288 0.0918 0.8055; 0.8128 0.0872 0.5642; 0.9344 0.0897 0.3183; 0.8088 0.0933 0.0753; 0.6173 0.8878 0.8744; 0.6323 0.8944 0.6243; 0.6165 0.8944 0.3755; 0.6311 0.8973 0.1251; 0.6870 0.6487 0.8128; 0.5651 0.6616 0.5673; 0.6843 0.6608 0.3187; 0.5677 0.6606 0.0680; 0.6191 0.3982 0.8729; 0.6388 0.3978 0.6290; 0.6164 0.3958 0.3766; 0.6315 0.3952 0.1256; 0.6810 0.1580 0.8217; 0.5652 0.1631 0.5696; 0.6819 0.1617 0.3199; 0.5613 0.1636 0.0675; 0.3686 0.8533 0.8744; 0.3828 0.8545 0.6247; 0.3665 0.8553 0.3749; 0.3852 0.8552 0.1242; 0.4347 0.5896 0.8193; 0.3156 0.5897 0.5692; 0.4341 0.5903 0.3195; 0.3175 0.5898 0.0697; 0.3683 0.3545 0.8749; 0.3859 0.3556 0.6246; 0.3669 0.3558 0.3752; 0.3815 0.3554 0.1257; 0.4338 0.0878 0.8174; 0.3156 0.0889 0.5690; 0.4343 0.0894 0.3196; 0.3152 0.0877 0.0677; 0.1238 0.8876 0.8689; 0.1321 0.8945 0.6232; 0.1160 0.8956 0.3750; 0.1391 0.8871 0.1291; 0.1812 0.6541 0.8194; 0.0645 0.6603 0.5677; 0.1827 0.6601 0.3196; 0.0629 0.6619 0.0657; 0.1158 0.3925 0.8754; 0.1345 0.3946 0.6249; 0.1170 0.3955 0.3762; 0.1327 0.4035 0.1260; 0.1820 0.1575 0.8217; 0.0656 0.1623 0.5671; 0.1853 0.1611 0.3199; 0.0701 0.1730 0.0752"}}, "notes_on_the_results": {"doubts": ["The methods disagree widely on the tetragonal phase's mean static permittivity: from 53.3 to 173.1."]}, "run_times": ["one phase's search with PET-MAD, and its r²SCAN+rVV10 relaxations in our DFT code, 6 runs (96 atoms): 127 to 607 s each on 8 vCPUs (AMD EPYC).", "r²SCAN+rVV10 relaxations and responses to fields and strains, for 3 phases, in our DFT code (96 atoms): 4,736 s on 16 vCPUs (AMD EPYC).", "the phases relaxed again in r²SCAN, in our DFT code, with steps from PET-MAD (96 atoms): 277 s on 8 vCPUs (AMD EPYC).", "r²SCAN relaxations and responses to fields and strains, for 3 phases, in our DFT code (96 atoms): 2,544 s on 16 vCPUs (Intel Xeon).", "the phases relaxed again in PBEsol, in our DFT code, with steps from PET-MAD (96 atoms): 137 s on 8 vCPUs (AMD EPYC).", "PBEsol relaxations and responses to fields and strains, for 3 phases, in our DFT code (96 atoms): 1,601 s on 16 vCPUs (AMD EPYC).", "the phases relaxed again in LDA, in our DFT code, with steps from PET-MAD (96 atoms): 171 s on 8 vCPUs (AMD EPYC).", "LDA relaxations and responses to fields and strains, for 3 phases, in our DFT code (96 atoms): 1,625 s on 16 vCPUs (AMD EPYC).", "HSE06 relaxations and responses to fields and strains, for 3 phases, in our DFT code (96 atoms): 500 s on one H200."]}